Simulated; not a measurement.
{"material": "amorphous SiO₂/largely crystalline HfO₂ with an oxide layer of 50% Mg and 50% W", "family": "dipole layers between amorphous silica and largely crystalline hafnia", "design": {"dopant": "Mg", "codopant": "W", "share": 50}, "added_cations_1e14_per_cm2": {"Mg": 3.63, "W": 3.63}, "method": "Learned potentials made this structure. NEP89 quenched the two films, and PET-MAD relaxed them, and then, with every mass set to 25 u, melted the middle of the stack at 5000 K, held it at 3200 K for 4.5 ps, cooled it to 1400 K in 9 ps and then to 100 K, and relaxed it. r²SCAN at 500 eV (PAW, Γ point, dipole correction) then relaxed it for up to 12 steps, towards 0.12 eV/Å. Atoms tagged 0 stayed where the potentials put them, and those tagged 2 moved as one body. The undoped stacks' and crystalline oxides' values were calculated beforehand in the DFT code, with the same PAW files. A threshold shift is the vacuum step of a blank, which is the same stack with a layer of HfO₂, less this stack's.", "check_against_measurements": "This method missed its check: for six elements, differences between mean shifts were 0.32 V off, where 0.25 was allowed and predicting no change gives 0.44. That supports a large change's direction, and not its size. The other quantities are unchecked. No measured shift was compared for W.", "limits": "There is no silicon channel, gate metal or fixed charge, and the layer was put at the interface by hand. The potentials have no explicit long-range electrostatics. PET-MAD's energies favour large dipoles more than r²SCAN's do, so it probably exaggerates differences between layers. The slab's free faces can set its gap. The melt's height is fixed by an assumed volume for each oxide, which the added thickness mostly repeats.", "note": "This is one small glass. Its step scatters from glass to glass by 0.6 to 1.2 V, depending on the layer, so only the mean of many is a prediction. A state's shares are as the DFT code divides it among the atoms, and another division would give other shares.", "zero_of_the_shifts": "The blank only adds HfO₂ to HfO₂, which should shift nothing, yet its vacuum step lies 0.26 ± 0.05 V from that of the stack with no layer, for an unknown cause. So the zero of these shifts is unsure by about that much, and those from the blank were mostly more negative than the measured ones. This layer's mean shift is negative from the blank and positive from the stack with no layer, so the calculation doesn't show which way it moves a threshold.", "threshold_shift_of_all_cells_V": {"mean": -0.218, "standard_error": 0.084, "cells": 128, "mean_from_the_stack_with_no_layer": 0.047}, "r2SCAN": {"vacuum_step_hafnia_less_silica_eV": 0.026, "slab_gap_eV": 1.679, "highest_filled_state_shares": {"Si": 0.0, "O": 0.96, "Hf": 0.04, "W": 0.0, "Mg": 0.0}, "lowest_empty_state_shares": {"Si": 0.01, "O": 0.45, "Hf": 0.01, "W": 0.52, "Mg": 0.0}, "threshold_shift_V": -1.821, "largest_force_left_eV_per_angstrom": 1.309, "dopants": {"Mg": {"effective_coordination_number": 4.32, "oxygen_bond_angstrom": 2.022, "share_of_its_oxygens_on_Si": 0.57, "share_of_its_oxygens_on_Hf": 0.14}, "W": {"effective_coordination_number": 4.74, "oxygen_bond_angstrom": 1.847, "share_of_its_oxygens_on_Si": 0.16, "share_of_its_oxygens_on_Hf": 0.53}}, "Si_O_Si_bridges": 43, "oxygens_on_one_Si": 10, "O_O_bonds": 0}, "structure_from_the_learned_potentials": {"cell_angstrom": [10.5, 10.5, 29.0], "elements": "Si O O Si O O Si O O O O O O O O O O O Si Si O Si O O O O Si Si O O Si O O Si Si O Si O Si Si O O O O Si Si O O O O O O O Si Si O O O Si Si Si O O Si O O O Si O O O Si O O O O Hf O O O O Hf O O O O Hf O O O O O O Hf O Hf O O Hf O O O O Hf Hf Hf Hf Hf O Hf Hf Hf Hf O Hf Hf Hf O Hf O O O O Hf O Hf O O O O O O O O O O Hf O O Hf O Hf O O O W O O O O O O W Mg W O Mg O O O W O O O Mg O Mg O", "tags": "001001101000110110010000100110111011001001111000011011011100100101110101111211211112112222121222212212221121211121221122111221112212122211222112111111111111111111111111", "positions_angstrom": [[9.808, 4.388, 5.854], [6.827, 3.411, 7.647], [1.179, 5.663, 11.811], [0.954, 9.727, 6.301], [6.502, 7.398, 5.305], [5.617, 8.998, 10.549], [3.028, 4.502, 9.055], [2.878, 5.903, 8.21], [7.858, 7.617, 9.633], [0.759, 0.532, 5.315], [5.803, 4.938, 5.857], [9.678, 7.114, 7.309], [6.686, 6.926, 11.745], [3.105, 1.787, 11.634], [9.866, 4.404, 7.468], [3.061, 8.357, 9.029], [8.134, 1.977, 11.444], [4.779, 7.23, 7.142], [6.358, 0.833, 6.289], [6.974, 3.256, 11.682], [8.28, 4.0, 5.459], [10.03, 7.358, 5.746], [0.396, 3.266, 5.361], [7.738, 0.859, 7.188], [6.591, 3.961, 10.253], [0.888, 8.255, 5.62], [6.811, 3.658, 6.051], [0.142, 6.502, 10.925], [2.434, 9.862, 11.036], [4.859, 0.7, 7.005], [10.447, 4.246, 8.937], [3.108, 7.392, 11.523], [5.598, 5.17, 14.595], [3.263, 0.778, 7.439], [5.864, 3.122, 8.972], [5.125, 6.708, 9.549], [3.914, 7.117, 8.485], [10.159, 9.804, 7.323], [4.402, 1.66, 12.667], [6.037, 6.415, 6.5], [4.265, 3.652, 8.466], [3.378, 5.328, 13.275], [5.865, 1.626, 9.515], [1.528, 3.862, 8.99], [6.297, 7.587, 10.245], [0.844, 1.93, 6.166], [7.196, 6.24, 7.659], [6.655, 10.052, 5.308], [10.175, 5.834, 5.179], [0.593, 1.301, 10.794], [10.082, 5.649, 9.707], [2.39, 1.992, 6.729], [0.781, 7.869, 10.333], [2.214, 0.947, 10.564], [7.415, 8.677, 5.702], [8.993, 0.555, 9.452], [3.336, 4.851, 10.622], [2.843, 0.981, 9.055], [9.21, 0.554, 7.835], [8.287, 7.394, 8.077], [9.509, 1.738, 10.463], [6.299, 2.237, 5.444], [8.869, 8.301, 5.058], [2.296, 8.376, 10.442], [10.222, 1.77, 7.366], [7.552, 4.225, 12.853], [5.184, 0.289, 12.406], [7.174, 4.946, 14.307], [7.6, 8.695, 7.344], [9.609, 3.175, 9.78], [2.43, 9.941, 6.969], [2.805, 5.726, 11.863], [4.905, 0.258, 18.043], [6.297, 7.952, 20.136], [6.228, 5.508, 20.275], [6.278, 9.033, 23.931], [6.98, 3.735, 17.383], [4.122, 5.089, 18.343], [2.78, 9.036, 23.933], [9.773, 2.7, 20.09], [8.049, 0.038, 18.33], [9.798, 9.309, 18.758], [9.841, 7.914, 20.154], [4.525, 6.63, 21.928], [0.459, 8.864, 15.167], [3.508, 2.226, 17.824], [4.523, 2.632, 23.505], [9.776, 6.594, 23.89], [1.027, 9.355, 22.12], [2.777, 3.781, 23.942], [0.954, 2.888, 18.146], [6.274, 1.339, 23.876], [6.25, 2.663, 19.158], [2.777, 10.47, 22.399], [1.019, 1.384, 21.92], [6.279, 10.47, 22.403], [4.523, 1.38, 21.919], [8.109, 8.085, 18.344], [9.778, 10.474, 22.406], [9.778, 9.038, 23.937], [9.815, 5.418, 20.244], [4.528, 9.353, 22.114], [8.027, 1.383, 21.923], [4.528, 7.886, 23.509], [1.085, 1.609, 19.77], [8.012, 1.507, 19.688], [1.024, 2.632, 23.51], [4.38, 1.283, 16.294], [6.272, 3.781, 23.932], [1.114, 6.794, 19.834], [6.35, 9.25, 18.665], [9.871, 4.104, 18.685], [8.03, 7.886, 23.51], [1.057, 8.154, 18.211], [6.275, 5.221, 22.408], [2.776, 5.222, 22.415], [4.504, 6.661, 19.843], [2.916, 10.079, 16.413], [1.028, 7.888, 23.514], [9.775, 1.342, 23.88], [8.1, 5.218, 18.283], [2.905, 0.268, 20.139], [2.904, 7.289, 15.52], [9.777, 5.224, 22.416], [8.03, 6.632, 21.927], [2.724, 9.335, 18.628], [9.723, 0.186, 20.281], [6.256, 0.257, 20.241], [8.028, 4.106, 22.122], [8.031, 9.355, 22.117], [2.757, 5.57, 20.366], [2.777, 6.593, 23.886], [8.522, 2.668, 17.896], [2.773, 1.339, 23.87], [1.026, 4.108, 22.128], [6.28, 6.591, 23.88], [7.968, 6.672, 19.811], [2.722, 8.038, 20.153], [4.522, 4.104, 22.117], [8.025, 2.635, 23.509], [9.774, 3.783, 23.942], [4.525, 1.642, 19.665], [2.813, 2.91, 19.897], [1.023, 6.635, 21.932], [9.542, 7.01, 12.017], [2.184, 8.887, 15.19], [7.812, 4.25, 15.594], [7.884, 9.293, 11.892], [6.301, 8.314, 16.546], [1.17, 5.287, 18.309], [0.976, 0.113, 18.443], [4.472, 8.193, 18.392], [2.662, 4.03, 18.062], [4.135, 3.868, 14.74], [8.048, 7.741, 12.7], [7.763, 6.482, 14.094], [6.471, 0.273, 10.783], [2.83, 9.341, 13.613], [3.912, 1.935, 14.216], [5.48, 2.902, 16.263], [6.44, 9.092, 15.016], [5.981, 0.258, 15.337], [8.107, 8.94, 14.336], [5.343, 8.236, 13.847], [4.293, 9.114, 12.219], [2.794, 4.061, 16.285], [4.33, 6.59, 14.414], [5.558, 2.768, 12.336]]}, "structure_after_r2SCAN": {"cell_angstrom": [10.5, 10.5, 29.0], "elements": "Si O O Si O O Si O O O O O O O O O O O Si Si O Si O O O O Si Si O O Si O O Si Si O Si O Si Si O O O O Si Si O O O O O O O Si Si O O O Si Si Si O O Si O O O Si O O O Si O O O O Hf O O O O Hf O O O O Hf O O O O O O Hf O Hf O O Hf O O O O Hf Hf Hf Hf Hf O Hf Hf Hf Hf O Hf Hf Hf O Hf O O O O Hf O Hf O O O O O O O O O O Hf O O Hf O Hf O O O W O O O O O O W Mg W O Mg O O O W O O O Mg O Mg O", "tags": "001001101000110110010000100110111011001001111000011011011100100101110101111211211112112222121222212212221121211121221122111221112212122211222112111111111111111111111111", "positions_angstrom": [[9.808, 4.388, 5.854], [6.827, 3.411, 7.647], [1.288, 5.763, 11.802], [0.954, 9.727, 6.301], [6.502, 7.398, 5.305], [5.493, 9.056, 10.465], [3.054, 4.517, 9.069], [2.878, 5.903, 8.21], [7.816, 7.619, 9.615], [0.759, 0.532, 5.315], [5.803, 4.938, 5.857], [9.678, 7.114, 7.309], [6.638, 7.062, 11.704], [3.176, 1.907, 11.596], [9.866, 4.404, 7.468], [3.12, 8.401, 8.995], [8.235, 2.099, 11.454], [4.779, 7.23, 7.142], [6.358, 0.833, 6.289], [7.097, 3.38, 11.643], [8.28, 4.0, 5.459], [10.03, 7.358, 5.746], [0.396, 3.266, 5.361], [7.738, 0.859, 7.188], [6.64, 4.008, 10.196], [0.888, 8.255, 5.62], [6.811, 3.658, 6.051], [0.282, 6.566, 10.861], [2.524, 9.942, 11.046], [4.859, 0.7, 7.005], [10.508, 4.275, 8.916], [3.184, 7.5, 11.545], [5.832, 5.462, 14.427], [3.263, 0.778, 7.439], [5.872, 3.151, 8.974], [5.112, 6.699, 9.541], [3.914, 7.117, 8.485], [10.159, 9.804, 7.323], [4.497, 1.796, 12.61], [6.037, 6.415, 6.5], [4.265, 3.652, 8.466], [3.54, 5.433, 13.256], [5.865, 1.66, 9.512], [1.574, 3.845, 8.966], [6.223, 7.666, 10.21], [0.844, 1.93, 6.166], [7.196, 6.24, 7.659], [6.655, 10.052, 5.308], [10.175, 5.834, 5.179], [0.649, 1.356, 10.796], [10.224, 5.703, 9.65], [2.39, 1.992, 6.729], [0.908, 7.933, 10.267], [2.268, 1.026, 10.569], [7.415, 8.677, 5.702], [9.039, 0.618, 9.448], [3.38, 4.912, 10.615], [2.865, 1.002, 9.046], [9.21, 0.554, 7.835], [8.287, 7.394, 8.077], [9.563, 1.797, 10.463], [6.299, 2.237, 5.444], [8.869, 8.301, 5.058], [2.405, 8.463, 10.428], [10.222, 1.77, 7.366], [7.693, 4.446, 12.71], [5.178, 0.371, 12.36], [7.398, 5.256, 14.149], [7.6, 8.695, 7.344], [9.669, 3.229, 9.771], [2.43, 9.941, 6.969], [2.919, 5.82, 11.874], [5.487, 0.412, 17.756], [7.097, 8.146, 19.704], [7.107, 5.679, 19.834], [7.08, 9.202, 23.474], [7.346, 4.171, 17.269], [5.32, 5.134, 17.978], [3.582, 9.204, 23.476], [10.519, 2.914, 19.649], [8.798, 0.329, 17.826], [10.603, 9.606, 18.057], [10.674, 8.177, 19.51], [5.327, 6.799, 21.472], [0.527, 9.444, 15.936], [4.156, 2.535, 17.558], [5.325, 2.801, 23.048], [10.578, 6.763, 23.433], [1.828, 9.524, 21.663], [3.578, 3.95, 23.485], [1.762, 3.211, 17.833], [7.076, 1.508, 23.419], [6.914, 2.86, 18.888], [3.579, 10.639, 21.942], [1.821, 1.553, 21.463], [7.08, 10.639, 21.946], [5.324, 1.548, 21.462], [8.853, 8.374, 17.882], [10.58, 10.643, 21.949], [10.58, 9.206, 23.48], [10.582, 5.65, 19.82], [5.33, 9.522, 21.657], [8.829, 1.552, 21.466], [5.33, 8.055, 23.052], [1.805, 1.806, 19.366], [8.774, 1.742, 19.237], [1.826, 2.801, 23.053], [4.924, 1.502, 16.076], [7.073, 3.95, 23.476], [1.872, 7.067, 19.354], [7.148, 9.495, 18.276], [10.543, 4.347, 18.254], [8.831, 8.055, 23.053], [2.017, 8.415, 17.716], [7.077, 5.39, 21.952], [3.577, 5.39, 21.958], [5.406, 6.803, 19.368], [3.549, 10.171, 16.165], [1.829, 8.057, 23.058], [10.577, 1.51, 23.423], [8.857, 5.554, 17.866], [3.653, 0.459, 19.804], [2.762, 7.432, 15.375], [10.579, 5.393, 21.959], [8.832, 6.801, 21.471], [3.629, 9.54, 18.336], [10.519, 0.39, 19.752], [7.054, 0.44, 19.811], [8.829, 4.275, 21.666], [8.833, 9.524, 21.66], [3.567, 5.654, 19.64], [3.579, 6.762, 23.429], [9.057, 3.052, 17.613], [3.574, 1.508, 23.414], [1.828, 4.276, 21.671], [7.082, 6.759, 23.423], [8.821, 6.959, 19.356], [3.544, 8.16, 19.786], [5.324, 4.272, 21.66], [8.827, 2.804, 23.053], [10.576, 3.952, 23.485], [5.235, 1.868, 19.354], [3.56, 3.134, 19.675], [1.825, 6.804, 21.475], [9.632, 7.088, 11.853], [2.206, 9.13, 15.426], [8.124, 4.692, 15.43], [7.899, 9.44, 11.504], [6.923, 8.561, 16.259], [1.846, 5.578, 17.905], [1.825, 0.377, 18.009], [5.263, 8.321, 17.983], [3.417, 4.377, 17.956], [4.59, 4.006, 14.604], [8.129, 7.926, 12.377], [7.896, 6.837, 13.899], [6.405, 0.26, 10.73], [2.475, 9.59, 13.729], [4.087, 2.112, 14.163], [6.096, 3.047, 15.956], [6.704, 9.258, 14.71], [6.414, 0.453, 15.001], [8.322, 9.2, 13.853], [5.272, 8.438, 13.896], [4.125, 9.248, 12.405], [3.539, 4.62, 16.184], [4.35, 6.702, 14.553], [5.686, 2.884, 12.32]]}, "run_times": ["melt and quench of 2 cells with the learned potential PET-MAD, 64 runs (168 atoms): 2,163 to 6,279 s each on 4 vCPUs (AMD EPYC, Intel Xeon).", "r²SCAN relaxation, 128 runs (168 atoms): 108 to 1,215 s each on 16 vCPUs (AMD EPYC, Intel Xeon).", "HSE06 single point, 4 runs (168 atoms): 489 to 774 s each on 16 vCPUs (AMD EPYC)."]}